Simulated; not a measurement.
{"subject": "Diffusion of one W adatom on bare α-Al₂O₃(0001)", "series": ["Adatoms on bare α-Al₂O₃(0001), in which the adatom changes", "W adatoms on bare faces of compounds and semiconductors, in which the substrate changes"], "substrate": "The cell has Al₅₆O₈₄ and one adatom, in 12.58 × 12.58 Å at 120°, and is 22.3 Å high. The slab was cut from the bulk crystal, with 4 Al–O₃–Al layers, of which the lowest is held. Its back is bare. Its lattice constants are r²SCAN+rVV10's. The clean slab was relaxed in each semilocal method, also from one random shake, which found nothing lower by over 0.02 eV.", "method": {"r²SCAN+rVV10": "Plane-wave PAW in the DFT code, with a cutoff of 570 eV (the middle of a smooth one), 2 × 2 k-points centred on Γ, Gaussian smearing of 0.01 eV extrapolated to zero, and a dipole correction. Spin is collinear, with a free moment. Each site and saddle is converged to 0.03 eV/Å on DFT's own forces, and each saddle's DFT curvature along its path is negative or nearly zero, unless a doubt says otherwise. Forces had an SCF tolerance of 1e-6 eV an atom, which is looser than the default. Each energy had the default, and the program's search for lower electronic states.", "rev-vdW-DF2": "Converged in the same way in the same cell, with a cutoff of 510 eV. Its points began at r²SCAN+rVV10's, and it had no search of its own for other sites or paths.", "PBEsol": "Converged in the same way in the same cell, with a cutoff of 510 eV. Its points began at r²SCAN+rVV10's, and it had no search of its own for other sites or paths.", "HSE06+D3(BJ)": "Single points on r²SCAN+rVV10's structures, at 510 eV, with the search for lower electronic states. D3 has its published weights, under which its coefficients can jump along a path, so the barriers are HSE06's without it. Only each route's highest saddle was repeated.", "search": "The learned potential PET-MAD-S v1.6.0 and then PET-OMat-S v1.0.0, corrected to this case's 104 r²SCAN+rVV10 points, proposed the structures. From 11 unlike places it found 3 sites and traced 3 paths between sites. Exchange with the surface's atoms isn't covered. Every energy here is DFT's, but which sites a saddle joins, and the stability of each point in other directions, rest on that corrected potential. Routes that stop at a minimum beneath the surface weren't sought.", "left_out": "The energies have no zero-point or thermal part, and no spin–orbit coupling. The cell is neutral, and the surface has no defects but those named."}, "known_errors": ["Against 87 measured barriers on flat faces, mostly of metals, r²SCAN+rVV10's median error is 26% (0.08 eV), more often too high than too low, which misses our mark of 20%. Between cases that share an adatom or a substrate and differ by over 0.1 eV, it has the right order in 169 of 186 pairs, with a mean error of 47% of the mean difference. The measurements have errors too, and those of different laboratories sometimes differ severalfold. Only 9 of them aren't on metals (Ge(001), Si(001), TiO2(110), graphene), and there the median error is 31% (0.09 eV), or 26% in PBEsol.", "Against 26 measured adsorption energies of metal atoms, nearly all on metals, r²SCAN+rVV10's median error is 26% (0.53 eV; always guessing the measured median gives 15%), and it binds too strongly in 21. That misses our mark of 10%.", "A harder search from other starts, begun on another potential, was made for 19 random cases of this sort (4 slower ones, on the less symmetric faces above all, had not ended, and may do worse). It changed 1 of 18 barriers by over 0.03 eV (+0.12 eV), and 3 more had a value in only one of the searches. Rearranged structures are only met by chance, and it met one over 0.1 eV below the usual search's lowest in 4 of those cases. In one its lowest site was 0.1 eV (3%) lower.", "Thicker or wider slabs of this sort weren't tried with an adatom."], "meanings": "An adsorption energy is from the clean slab and the free atom, and is negative where the atom binds. A barrier for hopping is the highest saddle on the lowest route that was found from the adatom's lowest site to a copy of it, less that site's energy. A structure counts as rearranged, and not as a site, if an atom of the slab has left its place, or if the adatom lies over 2 Å below where it would touch the slab from above (by covalent radii).", "doubts": ["Some of these results are doubtful; see the notes after them."], "energies_eV": {"barrier for hopping, in the easiest direction": {"r²SCAN+rVV10": 0.88, "rev-vdW-DF2": 0.909, "PBEsol": 1.035, "HSE06": 0.783}, "adsorption energy": {"r²SCAN+rVV10": -2.244, "rev-vdW-DF2": -2.529, "PBEsol": -2.546, "HSE06+D3(BJ)": -2.203}}, "agreement_between_methods": ["The barrier for hopping spans 0.252 eV among these 4 methods, or 28% of their mean size.", "The adsorption energy spans 0.343 eV among these 4 methods, or 14% of their mean size.", "They agree on the sign of each energy that more than one of them gives."], "rates_per_second": {"about": "At 25, 100, 250 and 400 °C, for crossing one copy of that saddle from the site that its barrier counts from, by transition-state theory with no tunnelling or recrossing. Every method takes r²SCAN+rVV10's prefactors, which treat the adatom alone, on a held slab, as a quantum harmonic oscillator. The prefactors haven't been checked against measurements, and an error of 0.1 eV in a barrier changes a rate 49-fold at 25 °C and 5.6-fold at 400 °C.", "hopping, in the easiest direction": {"prefactor": "5.6e12, 5.5e12, 5.5e12, 5.5e12 (from vibrations of 2.9, 3.6 and 5.5 THz at the site, and 2.4 and 4.4 THz across the saddle)", "r²SCAN+rVV10": "7.5e-3, 7.2e0, 1.8e4, 1.4e6", "rev-vdW-DF2": "2.4e-3, 2.9e0, 9.6e3, 8.5e5", "PBEsol": "1.8e-5, 5.8e-2, 5.9e2, 9.7e4", "HSE06": "3.3e-1, 1.5e2, 1.6e5, 7.5e6", "fastest_over_slowest": "1.8e4, 2.5e3, 2.7e2, 77"}}, "routes_in_r²SCAN+rVV10": {"barrier for hopping, in the easiest direction": "Routes of this height span the whole plane. On the corrected potential one of them has 4 moves, of 0.4, 0.5, 3.8 and 0.5 Å, and advances by (-0.9, 4.7) Å."}, "sites_and_saddles_in_r²SCAN+rVV10": {"lowest site": {"nearest_neighbours_A": "1 O at 2.04, 1 O at 2.11, 1 O at 2.23, 1 Al at 2.67, 1 Al at 2.85, 1 Al at 2.91", "height_over_the_clean_slab's_outermost_atom_A": 1.35, "most_displaced_atom_of_the_slab": "Al, by 0.59 Å", "adatom's_Bader_charge_e": 0.42, "adatom's_Hirshfeld_moment_muB": 2.29, "cell's_moment_muB": 2.0, "highest_filled_and_lowest_empty_level_at_the_sampled_k_points_from_the_vacuum_eV": {"r²SCAN+rVV10": [-4.52, -3.4], "HSE06+D3(BJ)": [-4.76, -3.05]}, "atoms_around_the_adatom_A": "W 0.00 0.00 0.00; O 1.16 -0.42 -1.63; O -0.45 1.46 -1.45; O -1.31 -0.86 -1.59; Al 2.47 0.60 -0.81; Al -1.06 -2.49 -0.90; Al -0.19 0.02 -2.91; O 2.23 2.19 -1.52; O 0.42 -3.08 -1.56; Al 1.57 -2.03 -2.41; Al -2.01 2.19 -1.93; Al 0.74 2.63 -2.32; O -3.27 1.08 -1.55; Al -2.92 -0.46 -2.36; O 0.95 1.23 -3.70; O 0.20 -1.54 -3.74; O -1.79 0.57 -3.66; O 3.06 -2.41 -1.48"}, "saddle of the hop": {"energy_over_the_lowest_site_eV": 0.88, "nearest_neighbours_A": "1 O at 2.12, 1 O at 2.27, 1 Al at 2.56, 1 O at 2.73, 1 Al at 2.85", "height_over_the_clean_slab's_outermost_atom_A": 1.65, "most_displaced_atom_of_the_slab": "Al, by 0.51 Å", "adatom's_Bader_charge_e": 0.15, "adatom's_Hirshfeld_moment_muB": 3.6, "cell's_moment_muB": 4.0, "highest_filled_and_lowest_empty_level_at_the_sampled_k_points_from_the_vacuum_eV": {"r²SCAN+rVV10": [-4.08, -3.44], "HSE06+D3(BJ)": [-4.41, -2.96]}, "adatom's_rough_share_of_the_motion_along_the_path": 0.71, "atoms_around_the_adatom_A": "W 0.00 0.00 0.00; O 1.16 0.00 -1.77; O -1.35 -0.60 -1.72; Al 1.51 -1.72 -1.15; O -0.65 1.95 -1.79; Al -0.28 0.46 -2.80; O 0.25 -2.67 -1.87; Al -2.96 -0.05 -1.45; Al 0.62 3.06 -1.61; O 2.18 2.45 -1.80; Al -1.14 -2.16 -2.97; Al 2.42 0.97 -2.95; O -3.24 1.58 -1.79; O -0.02 -0.98 -3.97; O 3.04 -2.20 -1.78; O 3.78 0.43 -1.77"}, "other site 1": {"energy_over_the_lowest_site_eV": 0.336, "nearest_neighbours_A": "1 O at 2.03, 1 O at 2.53, 1 Al at 2.57", "height_over_the_clean_slab's_outermost_atom_A": 1.63, "most_displaced_atom_of_the_slab": "Al, by 0.58 Å", "adatom's_Bader_charge_e": 0.22, "adatom's_Hirshfeld_moment_muB": 3.75, "cell's_moment_muB": 4.0, "highest_filled_and_lowest_empty_level_at_the_sampled_k_points_from_the_vacuum_eV": {"r²SCAN+rVV10": [-4.08, -2.73]}, "atoms_around_the_adatom_A": "W 0.00 0.00 0.00; O -0.58 -0.62 -1.84; O 0.30 1.78 -1.77; Al -0.32 -2.32 -1.06; O 1.92 -0.19 -1.78; Al 0.58 0.33 -3.05; O -2.52 1.34 -1.82; Al -2.16 -0.19 -2.65; Al -1.26 2.46 -2.13; O 1.16 -2.83 -1.83; Al 3.25 0.85 -1.60; O -3.26 -1.28 -1.76; Al 2.31 -1.75 -2.64; O -1.60 -3.28 -1.77; O -1.02 0.84 -3.92; Al 1.46 2.94 -2.60"}}, "clean_surface": {"band_edges_on_a_Γ_centred_3x3_mesh_from_the_vacuum_eV": {"r²SCAN+rVV10": [-6.64, -1.28], "HSE06+D3(BJ)": [-7.36, -1.19]}, "the_same_at_the_k_points_of_the_adatom's_runs,_which_can_miss_the_edges": {"r²SCAN+rVV10": [-6.65, -1.28], "HSE06+D3(BJ)": [-7.36, -1.19]}}, "free_atom": {"moment_muB": {"r²SCAN+rVV10": 6.0, "rev-vdW-DF2": 6.0, "PBEsol": 6.0, "HSE06+D3(BJ)": 6.0}, "note": "Each is that method's lowest state, while the real atom has 4 unpaired electrons (by ASE's table)."}, "notes_on_the_results": {"doubts": ["In r²SCAN+rVV10, rev-vdW-DF2, PBEsol and HSE06+D3(BJ) the spin differs between a site and its saddle. The barrier assumes that it changes freely, and a crossing of the two states elsewhere on the path could lie higher."]}, "run_times": ["r²SCAN+rVV10 relaxation of a clean slab (140 atoms): 122 s on 16 vCPUs (AMD EPYC).", "search for sites and paths on the learned potential PET-MAD-S v1.6.0 (141 atoms): 3,688 s on 8 vCPUs (AMD EPYC).", "r²SCAN+rVV10 single points that steer the search in the DFT code, 25 runs (141 atoms): 144 to 343 s each on 16 vCPUs (AMD EPYC).", "search for sites and paths on the learned potential PET-OMat-S v1.0.0, corrected to the DFT points so far, 7 runs (141 atoms): 581 to 7,171 s each on 8 vCPUs (AMD EPYC, Intel Xeon).", "r²SCAN+rVV10 points that settle a minimum, and its search for lower states, in the DFT code, 3 runs (141 atoms): 369 to 914 s each on 16 vCPUs (AMD EPYC).", "r²SCAN+rVV10 points that settle a saddle, and its search for lower states, in the DFT code, 5 runs (141 atoms): 617 to 1,613 s each on 16 vCPUs (AMD EPYC).", "search for sites and paths on the learned potential PET-OMat-S v1.0.0, corrected to the DFT points so far (141 atoms): 467 s on 16 vCPUs (AMD EPYC).", "r²SCAN+rVV10 single point of a clean slab, with the search for lower states, in the DFT code (140 atoms): 86 s on 16 vCPUs (AMD EPYC).", "r²SCAN+rVV10 states of a free atom in the DFT code (1 atoms): 43 s on 8 vCPUs (AMD EPYC).", "r²SCAN+rVV10 single point of a clean slab, for its band edges, in the DFT code (140 atoms): 7 s on one H200.", "r²SCAN+rVV10 single points for the adatom's vibrations in the DFT code, 2 runs (141 atoms): 453 to 568 s each on 16 vCPUs (AMD EPYC).", "rev-vdW-DF2 relaxation of a clean slab, 2 runs (140 atoms): 38 to 156 s each on 16 vCPUs (AMD EPYC).", "rev-vdW-DF2 single point of a clean slab, with the search for lower states, in the DFT code (140 atoms): 111 s on 16 vCPUs (AMD EPYC).", "rev-vdW-DF2 states of a free atom in the DFT code (1 atoms): 27 s on 8 vCPUs (AMD EPYC).", "rev-vdW-DF2 points that settle a minimum, and its search for lower states, in the DFT code (141 atoms): 584 s on 16 vCPUs (AMD EPYC).", "rev-vdW-DF2 points that settle a saddle, and its search for lower states, in the DFT code (141 atoms): 653 s on 16 vCPUs (AMD EPYC).", "PBEsol relaxation of a clean slab, 2 runs (140 atoms): 20 to 128 s each on 16 vCPUs (AMD EPYC).", "PBEsol single point of a clean slab, with the search for lower states, in the DFT code (140 atoms): 84 s on 16 vCPUs (AMD EPYC).", "PBEsol states of a free atom in the DFT code (1 atoms): 14 s on 8 vCPUs (AMD EPYC).", "PBEsol points that settle a minimum, and its search for lower states, in the DFT code (141 atoms): 493 s on 16 vCPUs (AMD EPYC).", "PBEsol points that settle a saddle, and its search for lower states, in the DFT code (141 atoms): 697 s on 16 vCPUs (AMD EPYC).", "HSE06+D3(BJ) single point of a clean slab, with the search for lower states, in the DFT code (140 atoms): 36 s on one H200.", "HSE06+D3(BJ) states of a free atom in the DFT code (1 atoms): 36 s on 8 vCPUs (AMD EPYC).", "HSE06+D3(BJ) single point of a clean slab, for its band edges, in the DFT code (140 atoms): 9 s on one H200.", "HSE06+D3(BJ) single points, with the search for lower states, in the DFT code (141 atoms): 123 s on one H100."]}